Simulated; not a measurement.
{"formula": "Rb3In(IO3)6", "space_group": "P-1", "property": "refractive index and optical absorption", "method": {"name": "r²SCAN by independent particles, moved to HSE06's gap, without excitons, local fields, phonons or spin–orbit coupling", "program": "dft", "known_error": "In our tests on 54 crystals with direct gaps over 1.2 eV, it missed the refractive index measured below the gap by 3% on average, while Abbe numbers were about a quarter too high, and absorption near the edge was often only half the measured."}, "notes": ["Local fields, which are strong in a molecule or a molecular ion, would lower the index most along its bonds, and can halve the birefringence. If p, d or f levels of I form a band edge, spin–orbit coupling mixes them, which can brighten a weak or forbidden transition, though not one that parity forbids, and can shrink the spread between polarisations.", "Coordinates of k are in the reciprocal axes of the conventional cell.", "The remaining notes are on the crystal's structure and ground state.", "The gap in r²SCAN is typically 20 to 30% too narrow, by our tests."], "values": {"refractive_index_at_long_wavelengths": 1.91, "electronic_permittivity": 3.65, "refractive_index_at_589_nm": 1.96, "refractive_index_at_589_nm_by_polarisation": {"at 51° from b": 1.89, "at 39° from a": 1.98, "at 3° from c": 2.01}, "birefringence_at_long_wavelengths": 0.101, "birefringence_at_589_nm": 0.111, "abbe_number": 25, "onset_of_direct_absorption_at_1_per_μm_eV": 4.42, "onset_above_band_gap_eV": 0.21, "onset_of_direct_absorption_at_10_per_μm_eV": 4.9, "direct_absorption_at_589_nm_per_μm": 0, "efficiency_of_an_ideal_solar_cell_0.5_μm_thick_by_direct_absorption_percent": 0.0}, "structure": {"cell": {"a": 7.091, "b": 7.096, "c": 10.756, "alpha": 88.06, "beta": 71.72, "gamma": 72.76}, "sites": [["Rb", "1a", 0, 0, 0], ["Rb", "2i", 0.1657, 0.0216, 0.6031], ["In", "1e", 0.5, 0.5, 0], ["I", "2i", 0.032, 0.5247, 0.8105], ["I", "2i", 0.4102, 0.4499, 0.3633], ["I", "2i", 0.4413, 0.9627, 0.1901], ["O", "2i", 0.0408, 0.5515, 0.3214], ["O", "2i", 0.0758, 0.2093, 0.1847], ["O", "2i", 0.1686, 0.5401, 0.0504], ["O", "2i", 0.2923, 0.1505, 0.8134], ["O", "2i", 0.3048, 0.8471, 0.3265], ["O", "2i", 0.3389, 0.5668, 0.6151], ["O", "2i", 0.4062, 0.2007, 0.3987], ["O", "2i", 0.4283, 0.8163, 0.0548], ["O", "2i", 0.4732, 0.6026, 0.8157]], "relaxed_in": "r²SCAN", "starting_structure": "a calculated one from the Materials Project"}, "ground_state": {"method": "r²SCAN", "program": "dft", "energy_above_hull_meV_per_atom": 0, "magnetic_order": "none"}, "notes_on_the_results": {"notes": ["Every transition is moved up by 0.83 eV, which makes the least direct gap 4.38 eV, as in HSE06. The band gap in HSE06 is 4.21 eV, and without phonons nothing is absorbed between the two.", "The transition across r²SCAN's least direct gap, at the zone-boundary point k = (0, 0, 0.5), is forbidden or nearly so: its Kane energy 2|p|²/m is under 0.01 eV. The first transition at that point whose mean Kane energy is 1 eV or more lies 0.41 eV higher.", "Some polarisation reaches 1 per μm at 4.39 eV, and at 4.58 eV all of them do, a spread of 0.19 eV. The first polarisation lies at 23° from c and the last at 33° from b, 86° apart.", "Up to 11 eV, the mean ε₂, smoothed, has a peak of 4.3 at 5.7 eV.", "The onsets share the error of HSE06's gap. In our tests on crystals other than halides to which it gave 4 to 6 eV, HSE06 missed 14 measured band gaps by 0.4 eV on average, nearly always too narrow, and 28 edges of absorption by as much, either way."]}, "run_times": {"this_property": ["HSE06 single point with band energies (28 atoms, 12 k-points, bands at 8 k-points): 52 s on 16 vCPUs (AMD EPYC).", "r²SCAN single point with independent-particle optics, 2 runs (28 atoms, 40 k-points): 24 s (1 k-point for the optics, 54 empty bands) and 7.9 min (98 empty bands) on 16 vCPUs (AMD EPYC).", "Together these used 2.4 vCPU-hours."]}}